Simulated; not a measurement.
{"formula": "Ba3SnO", "space_group": "Imma", "property": "band gap", "method": {"name": "HSE06, without phonons or spin–orbit coupling, but for the values that name the coupling", "program": "dft", "known_error": "In our tests HSE06 closed several narrow gaps, of up to 0.3 eV, and an optical one of 0.75 eV. A zero can also be false where the real crystal has a lower symmetry."}, "notes": ["The calculation keeps the crystal's symmetry, so it could miss a gap that needs orbitals or charges to order, or atoms to pair."], "caution": "The crystal's structure or ground state is in some doubt; see the notes after the results.", "structure": {"cell": {"a": 7.687, "b": 10.868, "c": 7.695}, "sites": [["Ba", "4e", 0, 0.25, 0.0229], ["Ba", "8g", 0.25, 0.5115, 0.25], ["Sn", "4e", 0, 0.25, 0.5002], ["O", "4a", 0, 0, 0]], "relaxed_in": "r²SCAN+rVV10", "starting_structure": "a calculated one from the Alexandria database"}, "values": {"band_gap_eV": 0.0, "band_gap_with_spin_orbit_eV": 0.0}, "ground_state": {"method": "r²SCAN+rVV10", "program": "dft", "energy_above_hull_meV_per_atom": 0, "band_gap_eV": 0.0, "band_gap_with_spin_orbit_eV": 0.0, "magnetic_order": "none"}, "notes_on_the_results": {"notes": ["The valence and conduction bands overlap, by at least 0.16 eV.", "When HSE06 is made self-consistent with spin–orbit coupling, any gap is still under 0.05 eV.", "The remaining notes are on the crystal's structure and ground state.", "The ground state's bands, in r²SCAN+rVV10, touch or overlap only slightly, and that functional can close a real gap."]}, "run_times": {"this_property": ["HSE06 single point with band energies (10 atoms, 48 k-points, bands at 3 k-points): 94 s on 16 vCPUs (AMD EPYC).", "HSE06+SOC single point with band energies (10 atoms, 48 k-points, bands at 4 k-points): 2.2 min on 32 vCPUs (AMD EPYC).", "Together these used 97 vCPU-minutes."]}}